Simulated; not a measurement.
{"property": "migration barrier of a dopant or an impurity", "host": "ZnTe", "host_structure": "zinc-blende", "guest": "Fe", "defect": "interstitial Fe", "charge": 1, "unpaired_electrons": 3, "choice_of_charge": "A rough first look in r²SCAN tried the charges +3, +2, +1 and 0. This one was taken as the lowest of those over part of the gap. It needn't be the stable one at a given Fermi level.", "definition": "The highest point of the lowest path that was found on which the guest can travel without end in at least one direction, counted from the defect's lowest form (a form is a relaxed local minimum), at a fixed charge and spin. As for diffusion in equilibrium, the path needn't pass through that form, though a guest that starts there has to get out of it first. The guest may take a host atom's site while that atom stays beside it (within 3.3 Å for the lowest form, unless the path has a lower one, and about 4.7 Å on the way, or 0.3 Å more in the larger cell). It leaves out the energy to form the defect, and any trapping at others.", "method": "Plane-wave PAW DFT in our DFT code, on the host's r²SCAN lattice, with the supercell fixed and all atoms free. Forms were relaxed from many starts and joined by climbing-image elastic bands, in r²SCAN at 420 eV, in 64 sites with 2×2×2 k-points. The search then went on from its low forms and hops in 128 sites with one mean-value k-point. In all it took 77 relaxations and 22 bands in r²SCAN. r²SCAN's barrier is from single points on the deciding structures, at 520 eV with 2×2×2 k-points. HSE06's adds to each of those the change from r²SCAN to HSE06 in the 64-site cell, where both relaxed the forms and the bands. HSE06 had no search of its own. The number of unpaired electrons was held, and a path on which it changes could be lower. A charged cell has a uniform background, and no correction, which would nearly cancel in a barrier. There is no zero-point, thermal, spin–orbit or added dispersion term.", "known_errors": "Against measured barriers of interstitials, r²SCAN missed 13 in covalent semiconductors, mostly silicon, by 0.11 eV on average (at worst 0.75 too low); 5 of H, Li and He in TiO₂, SnO₂ and In₂O₃ by 0.42 eV on average (at worst 1.15 too low); and 10 loosely measured ones, most in nitrides, by 0.43 eV on average (at worst 1.15 too low). HSE06 did about as well. None was of a halogen or in HfO₂, ZrO₂ or Al₂O₃, and a measured barrier can include trapping or be along a harder direction. The search can miss a lower form or path. A second one, with other random starts and twice the effort, moved 3 of 97 barriers by over 0.1 eV. VASP, on the same structures, came within 0.02 eV of 18 r²SCAN barriers of closed-shell defects in hosts with a gap, on average, and 0.11 at worst.", "doubts": ["Some of these results are doubtful; see the notes after them."], "migration_barrier_eV": {"r2SCAN": 0.29, "HSE06": null}, "r2SCAN_barrier_is_for_travel": "in all three dimensions", "why_null": {"HSE06": "Its elastic band in the smaller cell didn't converge to a saddle."}, "directions": {"about": "These are r²SCAN's as relaxed, and those by extent count from form A. Directions and planes are in the conventional cell, and stand for their equivalents, which together may span more dimensions than one path does. All but the lowest had a lighter search, and so are upper bounds.", "r2SCAN_barriers_by_extent_of_travel_eV": {"in all three dimensions": 0.28}}, "path": {"about": "Structures and energies here are r²SCAN's as relaxed, before the final single points, and energies count from form A. A letter stands for all of a form's copies by symmetry, and a hop may be taken either way. Up to five of the lowest forms are listed, with those on the path. Other atoms than those named may lie well off their sites.", "forms": {"A": {"r2SCAN_energy_eV": 0.0, "is": "Fe between the sites. Nearest to the guest are 4 Zn at 2.70 to 2.77 Å and 6 Te at 2.97 to 3.14 Å."}, "B": {"r2SCAN_energy_eV": 0.08, "is": "Fe between the sites. Nearest to the guest are 3 Te at 2.62 to 2.63 Å and 3 Zn at 2.64 to 2.65 Å."}, "C": {"r2SCAN_energy_eV": 0.17, "is": "Fe between the sites. Nearest to the guest are 1 Zn at 2.52 Å, 2 Te at 2.57 to 2.58 Å, 2 Te at 2.91 to 2.98 Å and 1 Zn at 3.13 Å."}, "D": {"r2SCAN_energy_eV": 0.34, "is": "Fe on a site of Zn, with a displaced Zn atom 2.5 Å from it. Nearest to the guest are 1 Zn at 2.46 Å and 4 Te at 2.66 to 2.67 Å."}}, "hops": [{"hop": 1, "between": ["A", "B"], "largest_moves": "Fe by 1.6 Å", "r2SCAN_energies_along_it_eV": [0.0, 0.08, 0.28, 0.16, 0.11], "is_the_highest": true, "its_moments_or_occupations_change_on_the_way": true}, {"hop": 2, "between": ["B", "B"], "largest_moves": "Fe by 1.7 Å", "r2SCAN_energies_along_it_eV": [0.11, 0.19, 0.17, 0.14, 0.08]}], "a_sequence_of_hops_that_repeats": [1, 2, 1], "at_the_highest_saddle": "Nearest to the guest are 3 Zn at 2.58 to 2.71 Å and 3 Te at 2.63 to 2.72 Å."}, "r2SCAN_as_relaxed_by_sites_in_the_supercell_eV": {"64": 0.28, "128": 0.28, "64, for the larger cell's form and saddle": 0.29}, "structures": {"about": "The cells are the host's r²SCAN ones. The atoms are those within 4.5 Å of the guest, in Å from it, as r²SCAN relaxed them. The saddle needn't lie beside the lowest form.", "space_group": "F-43m (216)", "conventional_cell_ang": [[6.114, 0.0, 0.0], [0.0, 6.114, 0.0], [0.0, 0.0, 6.114]], "supercell_ang": [[0.0, 12.227, 12.227], [12.227, 0.0, 12.227], [12.227, 12.227, 0.0]], "lowest_form": ["Fe 0.00 0.00 0.00", "Zn 1.61 1.59 -1.47", "Zn 1.60 -1.48 1.60", "Zn -1.48 1.59 1.62", "Zn -1.60 -1.61 -1.59", "Te 0.02 0.01 -2.97", "Te 0.01 -2.99 0.03", "Te -2.99 0.01 0.03", "Te 0.03 3.12 0.04", "Te 3.14 0.03 0.05", "Te 0.04 0.03 3.14"], "highest_saddle": ["Fe 0.00 0.00 0.00", "Zn -0.91 2.20 1.01", "Zn 2.22 -0.92 0.96", "Te -2.49 0.56 -0.65", "Te 0.58 -2.53 -0.63", "Zn -0.97 -1.04 -2.30", "Te 0.61 0.57 2.58", "Zn 2.14 2.09 -2.15", "Te 0.62 3.62 -0.60", "Te 0.61 0.56 -3.69", "Te 3.70 0.59 -0.62", "Zn -3.99 -1.00 0.94", "Te -2.45 -2.49 2.46", "Zn -0.95 -4.05 0.95", "Zn -0.95 -1.00 4.05"]}, "notes_on_the_results": {"doubts": ["The search reached its limit of time before it had tried every likely hop, so a lower path is likelier than usual."]}, "warnings_in_any_run_including_those_set_aside": {"cutoff_below_recommended": "The cutoff of 420 eV is below the recommended 500 eV.", "changed_orbitals": "An atom's p, d or f electrons moved to other orbitals or atoms between two SCF runs.", "unstable_start": "The SCF energy dropped by 0.428 eV from the starting state, which is more than expected.", "neb_electronic_states": "The barrier may be based on energies from two different electronic states.", "neb_end_point": "The last end point is roughly 0.007 eV above its minimum, with a residual force of 0.0397 eV/Å, so the barrier from this end point is underestimated."}, "run_times": ["a first look at one charge, with several r²SCAN relaxations side by side, in our DFT code (65 atoms): 5,148 s on 16 vCPUs (AMD EPYC).", "a stretch of the search, which is many r²SCAN relaxations and elastic bands, in our DFT code, 8 runs (65 to 129 atoms): 3,718 to 6,977 s each on 32 vCPUs (AMD EPYC).", "r²SCAN single point, in our DFT code, 4 runs (65 atoms): 193 to 247 s each on 16 vCPUs (AMD EPYC).", "r²SCAN single point, at the higher cutoff and on the finer mesh, in our DFT code, 5 runs (129 atoms): 578 to 1,504 s each on 16 vCPUs (AMD EPYC).", "relaxations in r²SCAN and then in HSE06, in our DFT code, 3 runs (65 atoms): 803 to 1,836 s each on 16 vCPUs (AMD EPYC).", "relaxations in r²SCAN and then in HSE06, in our DFT code, 3 runs (65 atoms): 728 to 1,087 s each on 32 vCPUs (AMD EPYC).", "elastic bands in r²SCAN and then in HSE06, with their ends' relaxations, in our DFT code, 4 runs (65 atoms): 2,284 to 4,064 s each on 32 vCPUs (AMD EPYC, Intel Xeon).", "HSE06 single point, in our DFT code (65 atoms): 515 s on 16 vCPUs (AMD EPYC).", "HSE06 single point, in our DFT code (65 atoms): 947 s on 32 vCPUs (AMD EPYC)."]}